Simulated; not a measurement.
{"formula": "Y2Sc3Rh2", "space_group": "C2/m", "property": "plasma frequency and Fermi velocity", "method": {"name": "r²SCAN", "program": "The DFT code and BoltzTraP2 26.3.1", "known_error": "In our tests on 28 metals, its plasma frequencies missed the measured ones by 13% in the median and were mostly too high, most of all in the magnets Fe and FeSn, at 1.7 and 2.6 times the measured."}, "notes": ["BoltzTraP2 interpolated the bands from 908 irreducible k-points. The sums over the Fermi surface are at 300 K, without spin–orbit coupling. The plasma frequency is Drude's, unscreened. All electrons are taken to have one mean free path λ, which isn't calculated. Correlations that make electrons heavier are left out.", "These are the figures of the magnetic order that is given, and can change much with that order."], "caution": "The crystal's structure or ground state is in some doubt; see the notes after the results.", "structure": {"cell": {"a": 11.548, "b": 3.687, "c": 8.504, "beta": 117.33}, "sites": [["Y", "4i", 0.343, 0, 0.2025], ["Sc", "2a", 0, 0, 0], ["Sc", "4i", 0.1226, 0, 0.4334], ["Rh", "4i", 0.3364, 0, 0.7633]], "relaxed_in": "r²SCAN", "starting_structure": "a calculated one from the Alexandria database"}, "values": {"plasma_frequency_eV": 2.39, "rms_fermi_velocity_1e5_m_per_s": 2.3, "resistivity_times_mean_free_path_1e-16_ohm_m2": 21.3, "lowest_plasma_frequency_eV": 2.03, "highest_plasma_frequency_eV": 2.68, "resistivity_times_mean_free_path_along_best_axis_1e-16_ohm_m2": 17.3, "resistivity_times_mean_free_path_along_worst_axis_1e-16_ohm_m2": 28.8, "spin_polarisation_of_current_percent": 24}, "ground_state": {"method": "r²SCAN", "program": "dft", "energy_above_hull_meV_per_atom": 27, "magnetic_order": "ferromagnetic", "kind_of_order_is_decided_in_this_method": false}, "notes_on_the_results": {"notes": ["The plasma frequency is 2.68 eV along b, 2.41 along c and 2.03 normal to the bc plane, with a root mean square of 2.39.", "The resistivity times λ is 17.3 × 10⁻¹⁶ Ω m² along b, 20.7 at 8° from c and 28.8 at 8° from the normal to the bc plane, with a harmonic mean of 21.3.", "The mean plasma frequency is 1.88 eV for the majority spin and 1.47 eV for the minority spin, which add in squares. In these sums the two spins have 0.60 and 0.35 states per eV and atom, with root-mean-square velocities of 2.28 and 2.33 × 10⁵ m/s. With one relaxation time, the current's spin polarisation is 24%, in favour of the majority spin.", "The remaining notes are on the crystal's structure and ground state.", "The magnetic order is undecided, since a rougher run with opposed spins, which are slight within the atomic spheres, ended near or below parallel spins and wasn't followed up. DFT often gives a metal weak moments that the real one lacks, so this one's may not be real."]}, "run_times": {"this_property": ["r²SCAN single point with band energies, 6 runs (7 atoms, 640 k-points, spin-polarised): from 40 s (bands at 124 k-points) to 54 s (bands at 392 k-points) on 16 vCPUs (AMD EPYC), summing to 4.8 min.", "BoltzTraP2, band interpolation and Boltzmann transport, 3 runs (7 atoms, 13 bands): from 4 s (124 irreducible k-points) to 7 s (908 irreducible k-points) on 4 vCPUs (AMD EPYC), summing to 15 s.", "Together these used 78 vCPU-minutes."]}}